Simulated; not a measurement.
{"formula": "La4Pd3Ge", "space_group": "Pmm2", "property": "optical response and colour of a metal", "method": {"name": "r²SCAN", "program": "dft", "known_error": "In our tests on 21 metals, its reflectance near 633 nm missed the measured one by 4 percentage points in the median, but by 19 to 28 in copper, TiN and AuAl₂, and in an earlier test by 38 in VN."}, "notes": ["The spectrum is that of independent particles, without local fields or spin–orbit coupling. The free electrons' damping isn't calculated, but taken as 0.1 eV. The transitions between bands are smeared by 0.1 eV, and their lifetimes, which would smooth peaks and dips, are left out.", "A reflectance is a flat surface's at normal incidence, and the colour is that of its mirror reflection in daylight. They and ε are means over polarisations. The film is free-standing and has that mean ε, and the sunlight is AM1.5G. The sphere is far smaller than the wavelength, and a value for a range is a mean over photon energy.", "r²SCAN misplaces the f levels of La, so the transitions from or to them are unreliable.", "The lowest plasmon is taken as the first energy at which ε₁ rises through zero with an ε₂ under 2, or under 5 if that zero is sharp. The strongest peak of energy loss can lie far higher. Over 8 eV ε₁ often grazes zero, so the plasmon can be many eV wide, and another zero could have counted. Its energy hasn't been tested against measurement."], "values": {"unscreened_plasma_energy_of_free_electrons_eV": 3.05, "least_unscreened_plasma_energy_over_polarisations_eV": 1.58, "polarisation_of_plasmon_and_onset": "along b", "lowest_plasmon_eV": 11.16, "interband_onset_eV": null, "reflectance_percent": {"450 nm": 43, "550 nm": 49, "633 nm": 52, "650 nm": 53}, "permittivity_at_633_nm": {"ε1": -1.8, "ε2": 16}, "interband_ε2": {"0.5 eV": 39, "0.75 eV": 33, "1 eV": 29, "1.25 eV": 26, "1.5 eV": 25, "2 eV": 16, "3 eV": 11, "5 eV": 7.2}, "plasmonic_quality_−ε1/ε2_at_633_nm": 0.11, "colour_CIELAB": {"L*": 75, "a*": 0, "b*": 6, "C*": 6}, "sunlight_absorbed_by_an_opaque_piece_percent": 46, "daylight_through_a_10_nm_film_percent": 31, "width_of_hyperbolic_range_eV": 0.0, "absorption_of_a_small_sphere_in_water_um2_per_um3": {"400 to 700 nm": 19, "700 to 1350 nm": 5.8}, "mean_interband_ε2_from_800_to_2500_nm": 30}, "structure": {"cell": {"a": 4.134, "b": 4.506, "c": 11.24}, "sites": [["La", "1a", 0, 0, 0], ["La", "1b", 0, 0.5, 0.2742], ["La", "1c", 0.5, 0, 0.5031], ["La", "1d", 0.5, 0.5, 0.7699], ["Pd", "1a", 0, 0, 0.7223], ["Pd", "1b", 0, 0.5, 0.5513], ["Pd", "1c", 0.5, 0, 0.2198], ["Ge", "1d", 0.5, 0.5, 0.0568]], "relaxed_in": "r²SCAN", "starting_structure": "a calculated one from the Alexandria database"}, "ground_state": {"method": "r²SCAN", "program": "dft", "energy_above_hull_meV_per_atom": 26, "magnetic_order": "none"}, "notes_on_the_results": {"notes": ["The free electrons' plasma energy is 3.05 eV (3.1 along a, 3.9 along b and 1.6 along c). The plasmon is given for light polarised along b, where the crystal conducts best. That polarisation's ε₁ first rises through zero at 2.14 eV, but with an ε₂ of 13 that is too damped to count as a plasmon. The lowest zero that is sharp, or has little loss, is the plasmon at 11.16 eV.", "For light polarised along b, the ε₂ of the transitions between bands is already over 1 at 0.3 eV, the lowest energy that is looked at, so no onset is given. A clear window, in which it stays under 1 just above the plasmon, is looked for only where the plasmon lies under 5 eV.", "At 633 nm, depending on the polarisation, it reflects 49% along a, 50% along b and 56% along c, a contrast of 7 points.", "The absorption of a small sphere of it in water has no strong, clear peak between 0.5 and 5 eV, but rises to 67 μm² per μm³ by 5 eV. The sphere's plasmon needs ε₁ near −3.5 and a small ε₂.", "From 0.3 eV, the lowest energy that is looked at, to 1.51 eV, ε₁ is negative for one polarisation and positive for another, and that is the widest of several such stretches. But to count as hyperbolic it has to be larger in size than ε₂ in both, and no such range is 0.05 eV wide. Within that stretch it comes nearest at 0.51 eV, where ε is −35 + 41i along a, −47 + 42i along b and 22 + 50i along c."]}, "run_times": {"this_property": ["r²SCAN single point with independent-particle optics (8 atoms, 288 k-points, 144-point k-mesh for the optics, 179 bands, k·p interpolation between the k-points): 2.6 min on 4 vCPUs (AMD EPYC)."]}}